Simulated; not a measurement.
{"formula": "MgNH", "space_group": "P6/m", "property": "point defect", "of": {"defect": "N vacancy", "site": ["N", "6j", 0.1376, 0.632, 0]}, "method": {"name": "r²SCAN supercell at one k-point, searched from several starting structures in PBEsol, corrected for its size, and set against HSE06's band edges", "program": "VASP 6.6.1, with our DFT code for the band edges and the permittivity, and pydefect 0.10.1 for the correction", "known_error": "Seven anion vacancies' levels were 0.6 eV from measured ones on average; formation energies were 0.5 eV off for Schottky and Frenkel pairs, nearly all in halides, and a like calculation of neutral oxygen vacancies was 0.8 eV off."}, "notes": ["Charges from +3 to +1 were calculated, in a supercell of 108 atoms whose images lie 11.0 Å apart. There, at one mean-value k-point, away from Γ, VASP relaxed five defect structures with PBEsol, and then, with r²SCAN, the best at each charge that the defect held. A relaxation stops, often at its first step in the second functional, once it is predicted to gain under 4 meV more in the first or 8 meV in the second, and that gain is counted. One that runs out of steps may have up to 50 meV left. The size correction (after Kumagai and Oba) uses a static permittivity of 5.3 to 7.4 by axis. Of two sites it is on the one that is lowest at a charge of +3, by 0.31 eV in PBEsol. Its other charges were started only there, and on another site its levels may differ.", "The remaining notes are on the crystal's structure and ground state.", "A real form can lie above another if it is made at high pressure or temperature. DFT can also misrank two forms, as r²SCAN puts rutile above anatase, and hcp Co above bcc.", "The gap in r²SCAN is typically 20 to 30% too narrow, by our tests."], "caution": "Some of these results are doubtful; see the notes after them.", "structure": {"cell": {"a": 11.551, "c": 3.683}, "sites": [["Mg", "6j", 0.0709, 0.4269, 0], ["Mg", "6k", 0.1342, 0.7181, 0.5], ["N", "6j", 0.1376, 0.632, 0], ["N", "6k", 0.0756, 0.3459, 0.5], ["H", "6j", 0.2377, 0.6649, 0], ["H", "6k", 0.0571, 0.2493, 0.5]], "relaxed_in": "r²SCAN", "starting_structure": "a measured one from the Crystallography Open Database"}, "values": {"host_band_gap_eV": 3.51, "stable_charges": [1, 0], "further_charges_may_be_stable": true, "transition_levels": [{"charges": "+1/0", "above_valence_band_eV": 3.39, "below_conduction_band_eV": 0.12, "kind": "shallow donor"}], "formation_energy_with_fermi_level_at_valence_band_top_eV": {"+1": -1.62, "0": 1.77}, "formation_energy_with_fermi_level_in_mid_gap_eV": 0.14, "growth_for_these_energies": {"chemical_potentials_from_elements_at_0_K_eV": {"N": -1.03}, "in_equilibrium_with": ["N₂ gas at 1000 K and 1 bar", "solid Mg₃N₂ from the Materials Project"]}}, "ground_state": {"method": "r²SCAN", "program": "our DFT code", "energy_above_hull_meV_per_atom": 6, "magnetic_order": "none"}, "notes_on_the_results": {"notes": ["Aligned by the mean electrostatic potential, HSE06's valence-band top lies 0.62 eV below r²SCAN's, and its conduction-band bottom 0.13 eV above r²SCAN's, whose gap is 2.76 eV with the supercell's settings. Unless it is said below, a deep level stays put while those edges move, so its depth changes by that edge's shift.", "The level (+1/0) is shallow: no supercell had that charge, and a hydrogen-like model with a calculated band mass of 0.39 free-electron masses binds it by roughly 0.12 eV.", "At a charge of +1, one H atom nearby moves 1.0 Å, into the empty site, and then has 3 Mg at 2.07 to 2.18 Å.", "By these energies the crystal can't form from H₂ and N₂ at 1000 K and 1 bar (−0.71 eV for H and −1.03 eV for N), so the growth that needs the least of those gases is taken, whether or not it is the best.", "No run was made at a charge of 0, so a deeper state there isn't ruled out. No run was made at a negative charge, since the search stops where PBEsol shows no level of the defect's own for more electrons, so such a state isn't ruled out.", "With the Fermi level less than 1.62 eV above the valence-band top its energy is below zero, so it would form until it had pushed the Fermi level back.", "At a charge of +1 it has in effect become H on N's site beside a vacancy of H. No barrier to that change was calculated, so a plain vacancy may persist, with other levels. Only the nearest neighbours are listed, so longer bonds may be left out. HSE06 often makes so wide a gap too narrow, by a few tenths of an eV or, in the widest, by over 2 eV, so levels may lie further from one edge or both than is given, and one just inside the true gap may be missed. The edges' error also passes into the formation energies of charged states, and of those with a shallow or localised carrier.", "The remaining notes are on the crystal's structure and ground state.", "The crystal lies 6 meV per atom above another structure of this formula, one from our own calculations in space group Pnma."]}, "run_times": {"this_property": ["Our DFT code, r²SCAN single point (36 atoms, 24 k-points): 11 s on 4 vCPUs (Intel Xeon).", "Our DFT code, HSE06 single point with band energies (36 atoms, 24 k-points, bands at 4 k-points): 2.4 min on 16 vCPUs (Intel Xeon).", "Our DFT code, r²SCAN single point with band energies (36 atoms, 72 k-points, bands at 4 k-points): 7 s on 16 vCPUs (AMD EPYC).", "Our DFT code, r²SCAN DFPT Γ-point phonons, permittivity and Born charges with their ground state (36 atoms, 72 k-points, further k-points of its own for the field's response): 1.7 min on 16 vCPUs (AMD EPYC).", "pydefect, finite-size charge corrections, 6 runs: 2 to 3 s each on 4 vCPUs (AMD EPYC), summing to 13 s.", "Its runs, timed or not, include those on the perfect crystal, and any on an element, but not those behind its hull of competing phases."]}}